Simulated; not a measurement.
{"title": "F* + H* → HF(g), at facing atoms of two dimer rows (Si–F and Ge–H) on Si(001)-2×1", "sort": "recombinative desorption", "process": "epitaxy on Si from the vapour, or its doping, pretreatment or contamination", "equation": "F* + H* → HF(g)", "surface": "Si(001)-2×1: rows of dimers, eight to a cell. It is clean but for the reacting site. The site is facing atoms of two dimer rows (Si and Ge), of which the first bears F and the second H. In the equation, * marks a group on the surface.", "series": [{"series": "recombinative desorption, as the reaction changes (crystal: Si; face: (001)-2×1; cover of the other sites: none; site: facing atoms of two dimer rows; site's atoms: Si and Ge)", "what_changes": "the reaction", "here": "F* + H* → HF(g), at facing atoms of two dimer rows (Si–F and Ge–H)"}, {"series": "recombinative desorption, as the site changes (reaction: F* + H* → HF(g); crystal: Si; face: (001)-2×1; cover of the other sites: none; site's atoms: Si and Ge)", "what_changes": "the site", "here": "at facing atoms of two dimer rows (Si–F and Ge–H)"}, {"series": "recombinative desorption, as the site's atoms change (reaction: F* + H* → HF(g); crystal: Si; face: (001)-2×1; cover of the other sites: none; site: facing atoms of two dimer rows)", "what_changes": "the site's atoms", "here": "at facing atoms of two dimer rows (Si–F and Ge–H)"}, {"series": "recombinative desorption, as the cover of the other sites changes (reaction: F* + H* → HF(g); crystal: Si; face: (001)-2×1; at facing atoms of two dimer rows (Si–F and Ge–H))", "what_changes": "the cover of the other sites", "here": "none"}], "method": {"slab": "The slab has 7 atomic layers, and was built at the bulk's r²SCAN+rVV10 lattice constants. Its lowest two layers are held, as is the underside's ending of H. The top's reconstruction and cover were chosen, and weren't tested against others. For this record DFT relaxed all but the 64 held atoms of the slab's 146 (GeSi₁₁₁H₃₃F), in a periodic cell of 15.37 by 15.37 Å at 90° (2.36 nm²) that is 22.5 Å high.", "dft": "Plane-wave PAW DFT in our DFT code, with a cutoff of 570 eV (around which the plane waves fade out), the single k-point (0.25, 0.25), Gaussian smearing of 0.02 eV and a dipole correction. Each gas is one molecule in a box, at the same cutoff. Structures were converged on r²SCAN+rVV10's own forces, to 0.03 eV/Å unless a doubt says otherwise, by our optimiser, in which a learned potential only chooses the next point. Each energy is then a single point with a search for lower electronic states, magnetic ones included. The values in HSE06-D3(BJ), rev-vdW-DF2 and RPBE are such single points on r²SCAN+rVV10's structures, and not those methods' own minima or saddles. RPBE has no dispersion term, so can put a state that dispersion binds, as it does a large adsorbed molecule, far too high.", "search": "Paths were searched with the potential PET-MAD (PET-MAD-S 1.6, learned from r²SCAN without spin), with D3(BJ) added. From 1 choice of reacting atoms it relaxed 95 poses with the bonds half made, tried to climb from 1 of them to saddles, and drove the bonds from 10 other starts, and found 11 paths, repeats included. One of the lowest paths was then tried in DFT. Each saddle has a negative curvature in DFT, and was followed down on both sides. A lower path, or another reaction altogether, may exist.", "zero_point_terms": "They are harmonic, from the vibrations of 10 atoms at and around the reacting bonds, with all the others held. Each is for r²SCAN+rVV10's own states, and needn't suit a method whose value is between others."}, "known_errors": ["This sort of step missed our check against measurements. Against 6 measured barriers to the desorption of H₂ from Si, Ge and diamond, and of HCl and HBr from Ge, with zero-point terms added and the lowest of our mechanisms for each, r²SCAN+rVV10 was off by 0.33 eV on average (15% of their mean size), and too high in 4. On the same structures the error was 0.34 eV (15%) in HSE06-D3(BJ), 0.43 eV (19%) in rev-vdW-DF2, 0.49 eV (21%) in RPBE. Of 8 differences over 0.3 eV between those cases, r²SCAN+rVV10 had the right sign in 8, and was off by 0.63 eV (39%) on average. Most of the references rest on desorption peaks with an assumed prefactor, and are uncertain by about 15%. The largest misses, on diamond, are each for one mechanism. ", "In 94 random steps of this kind, a second search with two to four times the tries found a path more than 0.1 eV lower, or one with no barrier, in 6, where barriers averaged 1.0 eV. Six slower ones hadn't ended, and neither search can find a mechanism that wasn't among its routes.", "On our structures, mostly of non-metals, VASP's single points repeated 133 of r²SCAN+rVV10's barriers to 0.008 eV on average (1% of their mean size), and 159 reaction energies to 0.012 eV (1%). A finer k-mesh moved such values by under 0.01 eV on average (under 1%), and by 0.17 eV at most.", "Energies are electronic ones, extrapolated to no smearing, with no zero-point, thermal or entropy terms and no spin–orbit coupling. They hold for this slab and coverage, and the slab's size wasn't varied for this case."], "doubts": ["Some of these results are doubtful; see the notes after them."], "reacting_bonds": {"site_and_mechanism": "the two groups join and leave", "bonds_to_form": ["F145–H146"], "bonds_to_break": ["Ge10–H146"], "bonds_free_to_break_or_stay": ["Si11–F145"]}, "outcome": "One saddle was found on the path.", "values": [{"quantity": "barrier", "definition": "The energy of the saddle less that of the surface before the step.", "eV": {"r²SCAN+rVV10": 2.99, "HSE06-D3(BJ)": 3.0, "rev-vdW-DF2": 2.62, "RPBE": 2.71}, "agreement": "The slab's 3 methods with dispersion span 0.38 eV, or 13% of r²SCAN+rVV10's value.", "zero_point_term_to_add_eV": {"r²SCAN+rVV10": -0.09}}, {"quantity": "reverse barrier", "definition": "The energy of the saddle less that of the path's end.", "eV": {"r²SCAN+rVV10": 0.44, "HSE06-D3(BJ)": 0.6, "rev-vdW-DF2": 0.43, "RPBE": 0.54}, "agreement": "The slab's 3 methods with dispersion span 0.17 eV, or 39% of r²SCAN+rVV10's value.", "zero_point_term_to_add_eV": {"r²SCAN+rVV10": -0.1}}, {"quantity": "reaction energy", "definition": "The energy of the products apart less that of the surface before the step. It's negative where the step releases energy. The surface after is the lowest of 3 relaxed forms.", "eV": {"r²SCAN+rVV10": 2.52, "HSE06-D3(BJ)": 2.23, "rev-vdW-DF2": 1.95, "RPBE": 1.67}, "agreement": "The slab's 3 methods with dispersion agree on the sign, and span 0.57 eV, or 23% of r²SCAN+rVV10's value. RPBE, without dispersion, has the same sign as r²SCAN+rVV10.", "zero_point_term_to_add_eV": {"r²SCAN+rVV10": -0.04}}, {"quantity": "reaction energy before anything leaves", "definition": "The energy of the path's end less that of the surface before the step.", "eV": null, "withheld_because": ["At the path's end three neighbouring dimers tilt alike, unlike those of the surface after the step."]}, {"quantity": "desorption energy of what leaves", "definition": "The energy of the products apart less that of the path's end. It includes the surface's relaxation afterwards, and no barrier to it was searched for.", "eV": null, "withheld_because": ["At the path's end three neighbouring dimers tilt alike, unlike those of the surface after the step."]}], "rate_constants": {"about": "log₁₀ of rates in s⁻¹ over one saddle at one site, by harmonic transition-state theory. Each takes its method's energies, and r²SCAN+rVV10's quantum vibrations of the atoms that the zero-point terms cover, with those under 50 cm⁻¹ raised to that. The spread is that of the methods with dispersion. It isn't the whole error, since tunnelling, other paths, anharmonic motion and the other atoms' entropy are left out. None is given where a barrier is too low for the theory, or from a molecule that the method binds by under 3kT. They haven't been checked against measurements, and aren't rates of growth or etching.", "tables": [{"of": "From the surface before the step over the saddle.", "rates": [{"celsius": 400, "log10_per_second": {"r²SCAN+rVV10": -8.5, "HSE06-D3(BJ)": -8.6, "rev-vdW-DF2": -5.7, "RPBE": -6.4}, "spread_in_decades": 2.9}, {"celsius": 600, "log10_per_second": {"r²SCAN+rVV10": -3.5, "HSE06-D3(BJ)": -3.5, "rev-vdW-DF2": -1.3, "RPBE": -1.8}, "spread_in_decades": 2.2}, {"celsius": 800, "log10_per_second": {"r²SCAN+rVV10": -0.3, "HSE06-D3(BJ)": -0.3, "rev-vdW-DF2": 1.5, "RPBE": 1.0}, "spread_in_decades": 1.8}, {"celsius": 1000, "log10_per_second": {"r²SCAN+rVV10": 1.9, "HSE06-D3(BJ)": 1.8, "rev-vdW-DF2": 3.4, "RPBE": 3.0}, "spread_in_decades": 1.6}]}]}, "notes": ["HSE06-D3(BJ)'s values are less sure, since the program warned of the surface before the step, the saddle, the path's end and the surface after the step (dispersion reference change)."], "states": {"about": "All of these are r²SCAN+rVV10's, unless a key names another method. An atom's number is its place in the cell, and a bonded neighbour is any atom within about 1.3 times the sum of the covalent radii, which at a saddle can be a mere contact. Energies count from the surface before the step, with any arriving gas far away. An imaginary wavenumber is from DFT's curvature along a direction that the optimiser's model gave, so its size is a lower limit. Stiff vibrations are the harmonic ones above 1300 cm⁻¹, of the atoms around the reacting bonds alone. Bader's charges are left out where their basins were doubtful, and on a slab with covalent bonds between like atoms, where their signs can mislead. Löwdin's are on another scale, and are too positive by the electrons that their orbitals miss, as their mean shows. Atoms' moments are Hirshfeld's. A slab's gap and edges are those of the whole thin slab at its k-points, surface states and underside included, so they aren't the material's own. Those points omit Γ, so they can overstate even the slab's gap, and serve only to compare states. Where a molecule has no bound empty level, its LUMO is a state of its box. The dipole is the whole cell's, and is positive where its positive end is on top.", "in_order": [{"state": "the surface before the step", "is": "a minimum", "energy_eV": 0.0, "lengths_Å": {"F145–H146": 4.18, "Ge10–H146": 1.53, "Si11–F145": 1.61}, "stiff_vibrations_per_cm": [2072], "bonded_neighbours_Å": {"Ge10": "H146 1.53, Si22 2.40, Si26 2.40, Si9 2.44", "Si11": "F145 1.61, Si23 2.36, Si27 2.36, Si12 2.38", "F145": "Si11 1.61", "H146": "Ge10 1.53"}, "loewdin_charges_e": {"Ge10": 0.04, "Si11": 0.72, "F145": -0.47, "H146": 0.0, "mean of all atoms": 0.04}, "moments_muB": {"cell": 0.0, "Si12": -0.57, "Si9": 0.57}, "gap_eV": {"r²SCAN+rVV10": 0.62, "HSE06-D3(BJ)": 0.95}, "band_edges_from_the_vacuum_eV": {"r²SCAN+rVV10": {"highest_filled": -5.28, "lowest_empty": -4.66}, "HSE06-D3(BJ)": {"highest_filled": -5.43, "lowest_empty": -4.48}}, "dipole_e_Å": -0.35}, {"state": "the path's start", "is": "a minimum", "energy_eV": 0.0, "lengths_Å": {"F145–H146": 4.21, "Ge10–H146": 1.53, "Si11–F145": 1.61}}, {"state": "the saddle", "is": "a saddle", "energy_eV": 2.99, "lengths_Å": {"F145–H146": 1.08, "Ge10–H146": 2.13, "Si11–F145": 2.04}, "angles_deg": {"Ge10–H146–F145": 168, "Si11–F145–H146": 131}, "imaginary_wavenumber_per_cm": 291, "bonded_neighbours_Å": {"Ge10": "Si22 2.41, Si26 2.41, Si9 2.55", "Si11": "F145 2.04, Si27 2.31, Si23 2.31, Si12 2.42", "F145": "H146 1.08, Si11 2.04", "H146": "F145 1.08"}, "loewdin_charges_e": {"Ge10": -0.25, "Si11": 0.44, "F145": -0.4, "H146": 0.35, "mean of all atoms": 0.04}, "moments_muB": {"cell": 0.0, "Si12": -0.56, "Si9": 0.53}, "gap_eV": {"r²SCAN+rVV10": 0.46, "HSE06-D3(BJ)": 0.74}, "dipole_e_Å": -0.26}, {"state": "the path's end", "is": "a minimum", "energy_eV": 2.55, "lengths_Å": {"F145–H146": 0.94, "Ge10–H146": 2.47, "Si11–F145": 3.48}, "stiff_vibrations_per_cm": [3702], "bonded_neighbours_Å": {"Ge10": "Si9 2.38, Si26 2.46, Si22 2.47", "Si11": "Si12 2.31, Si23 2.33, Si27 2.34", "F145": "H146 0.94", "H146": "F145 0.94"}, "loewdin_charges_e": {"Ge10": -0.24, "Si11": 0.08, "F145": -0.46, "H146": 0.47, "mean of all atoms": 0.04}, "moments_muB": {"cell": 0.0, "Si12": -0.47, "Si11": 0.45}, "gap_eV": {"r²SCAN+rVV10": 0.52, "HSE06-D3(BJ)": 0.85}, "dipole_e_Å": -0.36}, {"state": "the surface after the step", "is": "a minimum", "bonded_neighbours_Å": {"Ge10": "Si9 2.45, Si22 2.47, Si26 2.47", "Si11": "Si27 2.33, Si23 2.33, Si12 2.34"}, "loewdin_charges_e": {"Ge10": -0.16, "Si11": 0.24, "mean of all atoms": 0.04}, "gap_eV": {"r²SCAN+rVV10": 0.59, "HSE06-D3(BJ)": 0.97}, "band_edges_from_the_vacuum_eV": {"r²SCAN+rVV10": {"highest_filled": -5.34, "lowest_empty": -4.74}, "HSE06-D3(BJ)": {"highest_filled": -5.5, "lowest_empty": -4.53}}, "dipole_e_Å": -0.3}, {"state": "the leaving gas", "is": "a molecule of HF", "lengths_Å": {"F145–H146": 0.92}, "stiff_vibrations_per_cm": [4096], "bonded_neighbours_Å": {"F145": "H146 0.92", "H146": "F145 0.92"}, "loewdin_charges_e": {"F145": -0.46, "H146": 0.53, "mean of all atoms": 0.04}, "homo_lumo_gap_eV": {"r²SCAN+rVV10": 9.73, "HSE06-D3(BJ)": 10.74}}]}, "structures": {"about": "Positions in Å of the reacting groups and the atoms that hold them, with the vacuum along +z. The slab is periodic in its plane, so two bonded atoms may be printed a cell apart. The minima and saddles are r²SCAN+rVV10's.", "the path's start": "Si9 0.79 7.69 14.96; Ge10 3.23 7.69 15.00; Si11 8.50 7.69 14.97; Si12 10.88 7.69 14.89; Si22 3.74 5.68 13.80; Si23 7.78 5.79 13.75; Si26 3.74 9.70 13.80; Si27 7.78 9.58 13.75; F145 7.93 7.69 16.47; H146 3.72 7.68 16.46", "the saddle": "Si9 1.11 7.69 15.07; Ge10 3.65 7.69 15.18; Si11 8.28 7.69 14.73; Si12 10.69 7.69 14.97; Si22 3.75 5.73 13.77; Si23 7.73 5.72 13.65; Si26 3.75 9.64 13.77; Si27 7.73 9.66 13.65; F145 6.73 7.69 16.06; H146 5.65 7.69 15.91", "the path's end": "Si9 1.14 7.68 14.56; Ge10 3.39 7.69 15.30; Si11 8.54 7.69 14.88; Si12 10.85 7.69 14.82; Si22 3.72 5.75 13.82; Si23 7.78 5.78 13.77; Si26 3.74 9.63 13.83; Si27 7.79 9.60 13.76; F145 5.97 5.99 16.50; H146 5.15 6.44 16.50"}, "notes_on_the_results": {"doubts": ["A further relaxation, which began with an unpaired electron on each lone dangling bond, lowered the surface before the step by 0.33 eV in r²SCAN+rVV10, and the values use that form. The way to it wasn't calculated, and any other state with two such bonds may be too high by about as much.", "In at least one state a bare dimer is flat, with opposed spins, where the clean face's are buckled. ", "The total spin changes between the surface before the step and the path's start. The crossing between the spin states wasn't calculated, and may lie higher or slow the step.", "The total spin changes between the path's start and the saddle. The crossing between the spin states wasn't calculated, and may lie higher or slow the step."]}, "run_times": ["relaxations with the learned potential PET-MAD and D3(BJ) (146 atoms): 90 s on 8 vCPUs (AMD EPYC).", "r²SCAN+rVV10 relaxation in our DFT code, with the learned potential PET-MAD choosing the steps, 9 runs (144 to 148 atoms): 81 to 675 s each on 16 vCPUs (AMD EPYC, Intel Xeon).", "r²SCAN+rVV10 single point in our DFT code, with a search for lower electronic states, 12 runs (144 to 146 atoms): 261 to 997 s each on 16 vCPUs (AMD EPYC, Intel Xeon).", "search for the step's paths with the learned potential PET-MAD and D3(BJ) (146 atoms): 630 s on 16 vCPUs (AMD EPYC).", "r²SCAN+rVV10 search for saddles and their ends in our DFT code, with the learned potential PET-MAD choosing the steps (146 atoms): 6,822 s on 16 vCPUs (Intel Xeon).", "r²SCAN+rVV10 relaxation of a molecule in our DFT code, with the learned potential PET-MAD choosing the steps (2 atoms): 25 s on 8 vCPUs (Intel Xeon).", "r²SCAN+rVV10 single point of a molecule in our DFT code, with a search for lower electronic states (2 atoms): 27 s on 8 vCPUs (Intel Xeon).", "rev-vdW-DF2 single point of a molecule in our DFT code, with a search for lower electronic states (2 atoms): 11 s on 8 vCPUs (AMD EPYC).", "RPBE single point of a molecule in our DFT code, with a search for lower electronic states (2 atoms): 5 s on 8 vCPUs (AMD EPYC).", "HSE06-D3(BJ) single point of a molecule in our DFT code, with a search for lower electronic states (2 atoms): 11 s on 8 vCPUs (AMD EPYC).", "rev-vdW-DF2 single point in our DFT code, with a search for lower electronic states (146 atoms): 202 s on 16 vCPUs (AMD EPYC).", "RPBE single point in our DFT code, with a search for lower electronic states (146 atoms): 184 s on 16 vCPUs (AMD EPYC).", "HSE06-D3(BJ) single point in our DFT code, with a search for lower electronic states (146 atoms): 27 s on one H100.", "rev-vdW-DF2 single points on 3 structures in our DFT code, with a search for lower electronic states (146 atoms): 1,766 s on 16 vCPUs (Intel Xeon).", "RPBE single points on 3 structures in our DFT code, with a search for lower electronic states (146 atoms): 473 s on 16 vCPUs (AMD EPYC).", "HSE06-D3(BJ) single points on 3 structures in our DFT code, with a search for lower electronic states (146 atoms): 70 s on one H100.", "r²SCAN+rVV10 force constants by finite differences in our DFT code, 4 runs (144 to 146 atoms): 939 to 9,232 s each on 16 vCPUs (Intel Xeon).", "r²SCAN+rVV10 force constants by finite differences in our DFT code (2 atoms): 24 s on 8 vCPUs (AMD EPYC)."]}